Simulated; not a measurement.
{"fragment": "CH3OH", "formula": "CH4O", "face": "γ-TiAl(110)", "about": "Part of a network of reactions for the thermal atomic layer deposition of TiAl on itself. The slab was cut from the crystal at rev-vdW-DF2's lattice (a = 2.808, c = 4.064 Å), and is 8.4 Å thick, with its lowest 57% of atoms held and Al outermost. Its indices are those of the usual four-atom cell, whose a is √2 times that one. In rev-vdW-DF2 it had the lowest surface energy, by only 1 to 3%, of 8 endings of 5 low-index faces that aren't polar, each in its smallest cell, at chemical potentials midway between those of the film's equilibria with its two neighbouring solids. In rev-vdW-DF2's tests of this slab with Cl, CO and an adatom, a finer k-mesh than the energies' moved an energy of adsorption by up to 0.02 eV (1.3%), a wider cell (where the site was the same) by 0.02 eV (1.4%), and more held layers by 0.09 eV (6.0%), where the percentages are of those energies' mean size. The film is taken to be this form of the crystal, though it may grow in another, or be amorphous. The clean slab has no moment in rev-vdW-DF2, but r²SCAN+rVV10 has a magnetic state that is 5 meV an atom lower, which isn't used.", "method": "Plane-wave PAW DFT. rev-vdW-DF2 made the structures and vibrations, from starts that learned potentials proposed, and r²SCAN+rVV10, optB88-vdW and RPBE are single points on those structures. optB88-vdW is close kin to rev-vdW-DF2, so their agreement shows little, and RPBE has no dispersion, so it binds large fragments too weakly. A star marks what is adsorbed. Each fragment is alone in its cell on a clean face, where a film that grows is crowded and rough. Energies are electronic, with no zero-point energy unless they say so. The slab is Al48Ti36, with its lowest 48 atoms held, in a cell of 1.37 nm² by 25 Å, with a dipole correction. Its k-mesh is 2×2 shifted for structures and 3×3 for energies, which are extrapolated from a Gaussian smearing of 0.2 eV. Each energy had a search for lower electronic states. rev-vdW-DF2's also tested for a magnet, and the other methods have spin only where it found one. Free molecules and solids were relaxed in rev-vdW-DF2 too, in cells and meshes of their own, and each method has one cutoff for them and the slab. Atoms count as bonded within 1.22 times the sum of their covalent radii plus 0.1 Å, and hollows of different stacking aren't told apart. Wavenumbers are with the slab held still, so by the reduced mass the stretch of a bond to one of its atoms is too low, by up to about half where that atom is much the lighter.", "search": "The learned potential PET-MAD relaxed 40 starts, which were made by docking it at random sites. It then tried 16 changes to the lowest. Another learned potential relaxed 96 more starts. DFT relaxed 5 of the proposed structures.", "known_errors": ["Against 9 binding energies of H, O and small molecules on Ru, Rh and Ir, derived from measurements, the mean absolute error was 0.33 eV (29% of the mean size) in rev-vdW-DF2, 0.49 (43%) in r²SCAN+rVV10, 0.33 (29%) in optB88-vdW and 0.29 (25%) in RPBE. In rev-vdW-DF2, all of them were too strong. RPBE's error is mostly that of NH₃ and two alkanes, which it binds too weakly or not at all. In rev-vdW-DF2, 7 differences between them of over 0.2 eV (0.61 on average) were 25% off, and 100% had the right sign. So rev-vdW-DF2 missed our pass mark (0.2 eV and 25%, with differences under 50% off and 85% right in sign). Trends between faces are barely tested. No measured case had a halogen, a precursor or a large ligand, or was on Mo or a compound.", "A random 75 early fragments were searched again, about three times as hard and from another seed. In rev-vdW-DF2 that found a state over 0.1 eV lower (3% of a mean formation energy) in 6 of them, by at most 0.8 eV. The larger ones among them had had about 50 to 65 starts on PET-MAD, where later ones have 112."], "adsorption_energy_eV": {"reaction": "CH3OH(g) → CH3OH*", "rev-vdW-DF2": -0.71, "r²SCAN+rVV10": -0.8, "optB88-vdW": -0.74, "RPBE": -0.3, "range": "0.50 eV, 78% of their mean size (0.09 eV without RPBE)", "signs": "agree"}, "formation_energy_eV": {"reaction": "CH4(g) + H2O(g) → CH3OH* + H2(g)", "rev-vdW-DF2": 0.46, "r²SCAN+rVV10": 0.48, "optB88-vdW": 0.41, "RPBE": 0.99, "range": "0.58 eV, 99% of their mean size (0.07 eV without RPBE)", "signs": "agree"}, "desorption": {"about": "Whole, by detailed balance with an ideal gas, assuming that every collision sticks with no barrier, on 15 sites a nm². It may react sooner. The adsorbate's atoms vibrate harmonically on a rigid slab, with imaginary modes and those under 50 cm⁻¹ raised to that, which understates the entropy of what is loosely bound.", "°C": [200, 300, 400], "rev-vdW-DF2_zero_point_change_on_adsorbing_eV": 0.04, "free_energy_of_adsorption_at_10_Pa_eV": {"rev-vdW-DF2": [0.45, 0.68, 0.91], "r²SCAN+rVV10": [0.36, 0.59, 0.82], "optB88-vdW": [0.43, 0.66, 0.89]}, "log10_rate_constant_per_s": {"rev-vdW-DF2": [9.0, 10.1, 10.9], "r²SCAN+rVV10": [8.0, 9.3, 10.2], "optB88-vdW": [8.7, 9.9, 10.7], "range": [1.0, 0.8, 0.7]}, "unbound_at_this_structure_or_too_weakly_bound_for_a_rate_in": ["RPBE"]}, "in_rev-vdW-DF2": {"bonded": "O to 1 Al", "bonds_to_the_slab_Å": {"O5–Al(s)": [2.04]}, "own_bonds_Å": {"C1–H2": 1.1, "C1–H3": 1.1, "C1–H4": 1.09, "C1–O5": 1.46, "O5–H6": 0.99}, "bader_charge_e": -0.13, "bader_charges_e": {"C1": 0.43, "H2": 0.03, "H3": 0.03, "H4": 0.05, "O5": -1.22, "H6": 0.55}, "work_function_eV": {"clean": 4.29, "with_it": 3.72}, "largest_move_of_a_slab_atom_Å": 0.1, "wavenumbers_cm-1": "49 70 76 152 172 265 532 938 1057 1127 1300 1410 1436 1446 2944 3027 3065 3367", "structure_Å": "C1 0.00 0.00 3.05; H2 -0.51 0.93 2.78; H3 -0.36 -0.37 4.02; H4 1.08 0.16 3.09; O5 -0.23 -1.02 2.04; H6 -1.20 -1.15 1.89; Al(s) 0.39 -0.90 0.10"}, "run_times": ["a search for a fragment's poses with the learned potential PET-MAD (90 atoms): 159 s on 16 vCPUs (AMD EPYC).", "relaxations with a learned potential, and not DFT (90 atoms): 11 s on one shared H100.", "rev-vdW-DF2 relaxation of a slab, 6 runs (84 to 90 atoms): 24 to 494 s each on 16 vCPUs (AMD EPYC, Intel Xeon).", "rev-vdW-DF2 single point on a slab, with a search for lower electronic states, 3 runs (84 to 90 atoms): 22 to 427 s each on 16 vCPUs (AMD EPYC, Intel Xeon).", "r²SCAN+rVV10 single point on a slab, with a search for lower electronic states, 2 runs (84 to 90 atoms): 85 to 214 s each on 16 vCPUs (AMD EPYC, Intel Xeon).", "optB88-vdW single point on a slab, with a search for lower electronic states, 2 runs (84 to 90 atoms): 35 to 46 s each on 16 vCPUs (AMD EPYC).", "RPBE single point on a slab, with a search for lower electronic states, 2 runs (84 to 90 atoms): 26 to 55 s each on 16 vCPUs (AMD EPYC, Intel Xeon).", "rev-vdW-DF2 force constants of an adsorbate by finite differences in the DFT code (90 atoms): 736 s on 16 vCPUs (AMD EPYC)."]}